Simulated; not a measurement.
{"formula": "K2NpI4Cl2", "space_group": "C2/m", "property": "electric field gradients and quadrupole couplings", "method": {"name": "r²SCAN+U (U = 1 eV on Np)", "program": "dft", "known_error": "In our tests on 74 crystals, none a known magnet or with a U, 83 quadrupole couplings lay typically 10% from the measured ones, but small ones can be far off, and in four salts with nearly degenerate d orbitals Fe's Mössbauer splittings were mostly 1.6 to 3 times too large."}, "notes": ["The gradients are for atoms at rest. Vzz is the tensor's principal value of largest size. A coupling is the size of eQVzz/h, for the isotope's tabulated quadrupole moment Q (Stone, IAEA, INDC(NDS)-0833, 2021).", "Spin–orbit coupling is left out, which can move the gradients at and beside Np and I. In our tests it moved some heavy elements' by next to nothing, and Bi's in Bi₂Se₃ by over half.", "The gradients are those of the magnetic state, whose order, uneven filling of the orbitals or slight distortion can give a site a gradient or an asymmetry that the structure's symmetry forbids. Where it makes a site's atoms differ, the largest is given. An NQR line leaves out the hyperfine field of that order, which would split it.", "The remaining notes are on the crystal's structure and ground state.", "The ground state's moments on neptunium are the spins alone, without the orbital moments that spin–orbit coupling brings. The real moments on neptunium, and their order, may be quite different, or they may vanish.", "r²SCAN+U can choose the wrong magnetic order, or give one to a crystal that really has none."], "caution": "The crystal's structure or ground state is in some doubt; see the notes after the results.", "structure": {"cell": {"a": 13.295, "b": 8.372, "c": 8.226, "beta": 127.1}, "sites": [["K", "4i", 0.2468, 0, 0.7726], ["Np", "2a", 0, 0, 0], ["I", "8j", 0.0449, 0.2538, 0.2967], ["Cl", "4i", 0.2363, 0, 0.1505]], "relaxed_in": "r²SCAN+U (U = 1 eV on Np)", "starting_structure": "a calculated one from the Alexandria database"}, "values": {"sites": {"K": {"Vzz_1e21_V_per_m2": -1.05, "asymmetry": 0.0, "isotope": "39K", "quadrupole_coupling_size_MHz": 1.53, "highest_NQR_line_MHz": 0.763}, "Np": {"Vzz_1e21_V_per_m2": null}, "I": {"Vzz_1e21_V_per_m2": 13.1, "asymmetry": 0.57, "isotope": "127I", "quadrupole_coupling_size_MHz": 219, "highest_NQR_line_MHz": 62.1}, "Cl": {"Vzz_1e21_V_per_m2": 3.4, "asymmetry": 0.04, "Vzz_axis": "towards a neighbouring Np", "isotope": "35Cl", "quadrupole_coupling_size_MHz": 6.72, "highest_NQR_line_MHz": 3.36}}}, "ground_state": {"method": "r²SCAN+U", "program": "dft", "energy_above_hull_meV_per_atom": 52, "magnetic_order": "antiferromagnetic"}, "notes_on_the_results": {"notes": ["In 10²¹ V/m², Vzz comes out as −27.7 (asymmetry 0.04) at Np. That isn't given as a value, since the f shell may be partly filled, and this calculation can't be relied on for which of its orbitals are filled.", "By Löwdin's projections, Cl's p orbital along the axis of Vzz holds 1.74 electrons, and the two across it 1.85 each on average. These counts move charge from anions to cations, so they compare only between sites with like neighbours, and to about 0.03 electron. In our tests an imbalance of under 0.2 electron followed the gradient poorly.", "The remaining notes are on the crystal's structure and ground state.", "The spins lie 7.9 Å or more apart and hardly couple, so they would be paramagnetic at all but the lowest temperatures.", "The electrons with a U may settle in several states, and this is the lowest that a search found in this cell."]}, "run_times": {"this_property": ["r²SCAN+U single point with electric field gradients (18 atoms, 64 k-points, spin-polarised): 66 s on 16 vCPUs (Intel Xeon).", "r²SCAN+U single point (18 atoms, 64 k-points, spin-polarised): 1.8 min on 16 vCPUs (Intel Xeon).", "Together these used 46 vCPU-minutes."]}}